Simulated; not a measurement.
{"fragment": "COH", "formula": "CHO", "face": "Ru(10-11)", "about": "Part of a network of reactions for the thermal atomic layer deposition of Ru on itself. The slab was cut from the crystal at rev-vdW-DF2's lattice (a = 2.711, c = 4.276 Å), and is 6.5 Å thick, with its lowest 50% of atoms held. In rev-vdW-DF2 its surface energy is 10% above that of the lowest face that was tried, (0001). In rev-vdW-DF2's tests of this slab with Cl, CO and an adatom, a finer k-mesh than the energies' moved an energy of adsorption by up to 0.02 eV (1.0%), a wider cell (where the site was the same) by 0.008 eV (0.4%), and more held layers by 0.09 eV (4.8%), where the percentages are of those energies' mean size.", "method": "Plane-wave PAW DFT. rev-vdW-DF2 made the structures and vibrations, from starts that learned potentials proposed, and r²SCAN+rVV10, optB88-vdW and RPBE are single points on those structures. optB88-vdW is close kin to rev-vdW-DF2, so their agreement shows little, and RPBE has no dispersion, so it binds large fragments too weakly. A star marks what is adsorbed. Each fragment is alone in its cell on a clean face, where a film that grows is crowded and rough. Energies are electronic, with no zero-point energy unless they say so. The slab is Ru56, with its lowest 28 atoms held, in a cell of 0.93 nm² by 22.5 Å, with a dipole correction. Its k-mesh is 2×2 shifted for structures and 3×3 for energies, which are extrapolated from a Gaussian smearing of 0.2 eV. Each energy had a search for lower electronic states. rev-vdW-DF2's also tested for a magnet, and the other methods have spin only where it found one. Free molecules and solids were relaxed in rev-vdW-DF2 too, in cells and meshes of their own, and each method has one cutoff for them and the slab. Atoms count as bonded within 1.22 times the sum of their covalent radii plus 0.1 Å, and hollows of different stacking aren't told apart. Wavenumbers are with the slab held still, so by the reduced mass the stretch of a bond to one of its atoms is too low, by up to about half where that atom is much the lighter.", "search": "The learned potential PET-MAD relaxed 40 starts, which were made by docking it at random sites. It then tried 16 changes to the lowest. Another learned potential relaxed 96 more starts. DFT relaxed 4 of the proposed structures.", "known_errors": ["Against 9 binding energies of H, O and small molecules on Ru, Rh and Ir, derived from measurements, the mean absolute error was 0.33 eV (29% of the mean size) in rev-vdW-DF2, 0.49 (43%) in r²SCAN+rVV10, 0.33 (29%) in optB88-vdW and 0.29 (25%) in RPBE. In rev-vdW-DF2, all of them were too strong. RPBE's error is mostly that of NH₃ and two alkanes, which it binds too weakly or not at all. In rev-vdW-DF2, 7 differences between them of over 0.2 eV (0.61 on average) were 25% off, and 100% had the right sign. So rev-vdW-DF2 missed our pass mark (0.2 eV and 25%, with differences under 50% off and 85% right in sign). Trends between faces are barely tested. No measured case had a halogen, a precursor or a large ligand, or was on Mo or a compound.", "A random 75 early fragments were searched again, about three times as hard and from another seed. In rev-vdW-DF2 that found a state over 0.1 eV lower (3% of a mean formation energy) in 6 of them, by at most 0.8 eV. The larger ones among them had had about 50 to 65 starts on PET-MAD, where later ones have 112."], "formation_energy_eV": {"reaction": "CH4(g) + H2O(g) → COH* + 2.5 H2(g)", "rev-vdW-DF2": 0.48, "r²SCAN+rVV10": 0.54, "optB88-vdW": 0.56, "RPBE": 1.16, "range": "0.68 eV, 99% of their mean size (0.08 eV without RPBE)", "signs": "agree"}, "in_rev-vdW-DF2": {"bonded": "C to 4 Ru", "bonds_to_the_slab_Å": {"C1–Ru(s)": [2.13, 2.13, 2.16, 2.17]}, "own_bonds_Å": {"C1–O2": 1.37, "O2–H3": 0.98}, "bader_charge_e": -0.5, "bader_charges_e": {"C1": -0.0, "O2": -1.06, "H3": 0.57}, "work_function_eV": {"clean": 5.2, "with_it": 5.02}, "d_band_centre_of_the_bonded_atoms_when_clean_eV": -1.38, "largest_move_of_a_slab_atom_Å": 0.06, "wavenumbers_cm-1": "130 154 173 321 421 441 1035 1157 3541", "poses_and_their_eV_above_it_on_the_structures_mesh": [["C to 4 Ru", 0.0], ["C to 3 Ru", 0.33]], "structure_Å": "C1 0.00 0.00 0.90; O2 0.03 0.00 2.27; H3 0.94 -0.17 2.58; Ru(s) 1.29 1.33 -0.23; Ru(s) 1.28 -1.32 -0.24; Ru(s) -1.38 1.38 0.03; Ru(s) -1.38 -1.38 0.04"}, "run_times": ["a search for a fragment's poses with the learned potential PET-MAD (59 atoms): 142 s on 16 vCPUs (Intel Xeon).", "relaxations with a learned potential, and not DFT (59 atoms): 10 s on one shared H100.", "rev-vdW-DF2 relaxation of a slab, 5 runs (56 to 59 atoms): 27 to 146 s each on 16 vCPUs (AMD EPYC, Intel Xeon).", "rev-vdW-DF2 single point on a slab, with a search for lower electronic states, 3 runs (56 to 59 atoms): 19 to 218 s each on 16 vCPUs (AMD EPYC).", "r²SCAN+rVV10 single point on a slab, with a search for lower electronic states, 2 runs (56 to 59 atoms): 113 to 134 s each on 16 vCPUs (AMD EPYC).", "optB88-vdW single point on a slab, with a search for lower electronic states, 2 runs (56 to 59 atoms): 36 to 45 s each on 16 vCPUs (AMD EPYC).", "RPBE single point on a slab, with a search for lower electronic states, 2 runs (56 to 59 atoms): 28 to 65 s each on 16 vCPUs (AMD EPYC, Intel Xeon).", "rev-vdW-DF2 force constants of an adsorbate by finite differences in the DFT code (59 atoms): 268 s on 16 vCPUs (Intel Xeon)."]}